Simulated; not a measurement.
{"formula": "Mg3Al11", "space_group": "Immm", "property": "plasma frequency and Fermi velocity", "method": {"name": "r²SCAN", "program": "The DFT code and BoltzTraP2 26.3.1", "known_error": "In our tests on 28 metals, its plasma frequencies missed the measured ones by 13% in the median and were mostly too high, most of all in the magnets Fe and FeSn, at 1.7 and 2.6 times the measured."}, "notes": ["BoltzTraP2 interpolated the bands from 7216 irreducible k-points. The sums over the Fermi surface are at 300 K, without spin–orbit coupling. The plasma frequency is Drude's, unscreened. All electrons are taken to have one mean free path λ, which isn't calculated. Correlations that make electrons heavier are left out."], "structure": {"cell": {"a": 4.244, "b": 10.551, "c": 11.408}, "sites": [["Mg", "2a", 0, 0, 0], ["Mg", "4i", 0, 0, 0.2824], ["Al", "2d", 0.5, 0, 0.5], ["Al", "4h", 0, 0.1584, 0.5], ["Al", "8l", 0, 0.2854, 0.1534], ["Al", "8l", 0, 0.3744, 0.3722]], "relaxed_in": "r²SCAN", "starting_structure": "a calculated one from the Alexandria database"}, "values": {"plasma_frequency_eV": 6.97, "rms_fermi_velocity_1e5_m_per_s": 9.17, "resistivity_times_mean_free_path_1e-16_ohm_m2": 9.98, "lowest_plasma_frequency_eV": 6.2, "highest_plasma_frequency_eV": 7.35, "resistivity_times_mean_free_path_along_best_axis_1e-16_ohm_m2": 9.04, "resistivity_times_mean_free_path_along_worst_axis_1e-16_ohm_m2": 12.1}, "ground_state": {"method": "r²SCAN", "program": "dft", "energy_above_hull_meV_per_atom": 80, "magnetic_order": "none"}, "notes_on_the_results": {"notes": ["The plasma frequency is 7.35 eV along a, 7.30 along b and 6.20 along c, with a root mean square of 6.97. On their own k-mesh, these sums have 0.40 states per eV and atom at the Fermi level.", "The resistivity times λ is 9.04 × 10⁻¹⁶ Ω m² along b, 9.33 along a and 12.1 along c, with a harmonic mean of 9.98."]}, "run_times": {"this_property": ["r²SCAN single point with band energies, 15 runs (14 atoms, 180 k-points): from 5 s (bands at 60 k-points) to 52 s (bands at 1,804 k-points) on 16 vCPUs, summing to 4.3 min.", "BoltzTraP2, band interpolation and Boltzmann transport, 5 runs (14 atoms, 8 bands): from 6 s (60 irreducible k-points) to 43 s (2,494 irreducible k-points) on 4 vCPUs (AMD EPYC), summing to 85 s.", "BoltzTraP2, band interpolation and Boltzmann transport (14 atoms, 8 bands, 7,216 irreducible k-points): 2.9 min on 32 vCPUs (AMD EPYC).", "Together these used 2.8 vCPU-hours."]}}